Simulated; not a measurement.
{"formula": "Rh6Be5As", "space_group": "Cmmm", "property": "optical response and colour of a metal", "method": {"name": "r²SCAN", "program": "dft", "known_error": "In our tests on 21 metals, its reflectance near 633 nm missed the measured one by 4 percentage points in the median, but by 19 to 28 in copper, TiN and AuAl₂, and in an earlier test by 38 in VN."}, "notes": ["The spectrum is that of independent particles, without local fields or spin–orbit coupling. The free electrons' damping isn't calculated, but taken as 0.1 eV. The transitions between bands are smeared by 0.1 eV, and their lifetimes, which would smooth peaks and dips, are left out.", "A reflectance is a flat surface's at normal incidence, and the colour is that of its mirror reflection in daylight. They and ε are means over polarisations. The film is free-standing and has that mean ε, and the sunlight is AM1.5G. The sphere is far smaller than the wavelength, and a value for a range is a mean over photon energy. The dip is the lowest clear local minimum from 390 to 750 nm, and its place is only rough.", "The lowest plasmon is taken as the first energy at which ε₁ rises through zero with an ε₂ under 2, or under 5 if that zero is sharp. The strongest peak of energy loss can lie far higher. Over 8 eV ε₁ often grazes zero, so the plasmon can be many eV wide, and another zero could have counted. Its energy hasn't been tested against measurement."], "structure": {"cell": {"a": 3.979, "b": 11.955, "c": 5.623}, "sites": [["Rh", "4k", 0, 0, 0.2458], ["Rh", "8n", 0, 0.3327, 0.2465], ["Be", "2b", 0.5, 0, 0], ["Be", "4i", 0, 0.1656, 0], ["Be", "4j", 0, 0.1781, 0.5], ["As", "2c", 0.5, 0, 0.5]], "relaxed_in": "r²SCAN", "starting_structure": "a calculated one from the Alexandria database"}, "values": {"unscreened_plasma_energy_of_free_electrons_eV": 6.44, "least_unscreened_plasma_energy_over_polarisations_eV": 6.18, "polarisation_of_plasmon_and_onset": "none, as they are those of the mean ε", "lowest_plasmon_eV": 22.9, "interband_onset_eV": null, "reflectance_percent": {"450 nm": 47, "550 nm": 46, "633 nm": 46, "650 nm": 46}, "permittivity_at_633_nm": {"ε1": 1.5, "ε2": 14}, "dip_in_reflectance": {"wavelength_nm": 580, "reflectance_percent": 45}, "interband_ε2": {"0.5 eV": 25, "0.75 eV": 18, "1 eV": 15, "1.25 eV": 13, "1.5 eV": 12, "2 eV": 13, "3 eV": 15, "5 eV": 6.2}, "colour_CIELAB": {"L*": 73, "a*": 0, "b*": -2, "C*": 2}, "sunlight_absorbed_by_an_opaque_piece_percent": 41, "daylight_through_a_10_nm_film_percent": 30, "width_of_hyperbolic_range_eV": 0.0, "absorption_of_a_small_sphere_in_water_um2_per_um3": {"400 to 700 nm": 15, "700 to 1350 nm": 8.1}, "mean_interband_ε2_from_800_to_2500_nm": 16}, "ground_state": {"method": "r²SCAN", "program": "dft", "energy_above_hull_meV_per_atom": 0, "magnetic_order": "none"}, "notes_on_the_results": {"notes": ["The free electrons' plasma energy is 6.44 eV (6.5 along a, 6.2 along b and 6.7 along c). The mean ε₁ first rises through zero at 1.79 eV, but with an ε₂ of 13 that is too damped to count as a plasmon. The lowest zero that is sharp, or has little loss, is the plasmon at 22.90 eV.", "Up to 8 eV, the mean ε₂ of the transitions between bands has a local peak of 15 at 2.9 eV. It is already over 1 at 0.3 eV, the lowest energy that is looked at, so no onset is given. A clear window, in which it stays under 1 just above the plasmon, is looked for only where the plasmon lies under 5 eV.", "At 633 nm, depending on the polarisation, it reflects 48% along a, 47% along b and 42% along c, a contrast of 6 points.", "The absorption of a small sphere of it in water has no strong, clear peak between 0.5 and 5 eV, but rises to 75 μm² per μm³ by 5 eV. The sphere's plasmon needs ε₁ near −3.5 and a small ε₂.", "From 5.37 eV to 5.63 eV, ε₁ is negative for one polarisation and positive for another, and that is the widest of several such stretches. But to count as hyperbolic it has to be larger in size than ε₂ in both, and no such range is 0.05 eV wide. Within that stretch it comes nearest at 5.48 eV, where ε is −0.62 + 5.4i along a, 0.56 + 5.0i along b and 0.23 + 4.8i along c."]}, "run_times": {"this_property": ["r²SCAN single point with independent-particle optics (12 atoms, 432 k-points, 216-point k-mesh for the optics, 140 bands, k·p interpolation between the k-points): 2.3 min on 4 vCPUs (Intel Xeon)."]}}